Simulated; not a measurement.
{"film": "amorphous SnO₂", "gas": "Kr", "method": "Plane-wave PAW DFT in VASP 6.6.1, at Γ, in fixed periodic cells with one neutral molecule or atom of the gas. The learned potential PET-MAD-S 1.6, with D3, proposed the sites and paths, and chose the optimiser's steps. Any structure here was then relaxed on r²SCAN+rVV10's own forces, with a cutoff of 400 eV and VASP's standard PAW datasets for most non-metals. Those settings also gave the vibrations, and leave multiple bonds such as N₂'s about 1% too long. Energies are single points at those structures, with more accurate datasets and a cutoff of 600 eV, in r²SCAN+rVV10, rev-vdW-DF2, PBE0-D3(BJ) and r²SCAN. The last lacks long-range dispersion, and any of them may prefer another site or path than the first's. Spin is assumed to be absent. Energies have no zero-point or thermal term, unless they say so.", "cells": "The film is modelled by 6 periodic cells, with no surface, which were chosen from 8 for a low energy and a wide gap. First the learned potential PET-MAD-S 1.6 quenched them from the melt at a median of about 60 K/ps, with springs to keep hot anions from pairing. r²SCAN, in an earlier build of our DFT code, then aged each by keeping whichever of over 100 local disturbances lowered it, and r²SCAN+rVV10 relaxed it to zero stress. This case tried 5 of them, with their atoms relaxed again in VASP.", "check_against_measurements": "This case has no verdict of its own. r²SCAN+rVV10's medians, with zero-point energy, were compared with measurements by marks that were set beforehand. Plain, melt-quenched amorphous SiO₂ passes, against silica glass. For He, Ne, H₂, O₂, Ar and N₂ the barriers to diffusion are off by 0.11 eV (14%) on average, and the permeabilities, at 200 to 1,000 °C, by a factor of 5. With Kr too, the permeabilities' activation energies are off by 0.16 eV (19%). Ar's barriers are too high, and O₂'s and N₂'s too low. SiO₂ of ordinary density that was built by bond switching is too open: its permeabilities are about 30 times too high, and their activation energies just miss their mark of 25%. A looser set of four barriers to diffusion, whose real films may differ from these cells, is off by 44%, and misses its mark of 35%. He's in amorphous ZrSiO₄ is within 1%, and water's is too low by under 10% in SiO₂ and by about a quarter in porous SiCOH, but H₂'s in hydrogenated carbon is six times too high. Against membranes that probably have pores or defects, with no mark, the activation energies of He and H₂ in SiC:H are six to eight times too high, and in the most methylated SiCOH, He's is about 20% too high and CO₂'s a third of the measured one. So a deposited film may pass a gas far more easily than these cells do.", "known_errors": "These are of the barrier to permeation in r²SCAN+rVV10, with percentages of the values' mean size. A case's cells scatter by 0.42 eV (37%) on average, as a standard deviation, so a median of five is itself rough. In cells of 22 films, nearly all of light elements, eight k-points or single points in a second code (our DFT code) each moved it by under 0.01 eV (under 1%) on average. Relaxing at the final settings moved it by 0.02 eV (1%), mostly through one cell that fell by a fifth. In the learned potential, eight copies of the cell with one molecule lowered it by 0.04 eV (3%) on average, and by up to 0.12 eV, in the 20 that converged. A harder search from another seed gave the same value, to 0.03 eV, in 24 of 28 cells, a lower one in two, a higher one in one, and no path in one. ", "film_alone": {"atoms_in_a_cell": {"O": 70, "Sn": 35}, "density_g_per_cm3": 6.69, "median_gap_at_Γ_eV": {"r²SCAN+rVV10": 1.2, "rev-vdW-DF2": 0.68, "PBE0-D3(BJ)": 2.98, "r²SCAN": 1.22}}, "definitions": "A cell's path is the lowest that was found on which the gas can go on without end, in any one direction, through the periodic film. A window is a narrow place between two voids, and a top is a maximum of the energy along a path. The barrier to permeation is the highest top's energy minus the free gas's, and is negative where the whole path lies below that. The barrier to diffusion is that top's energy minus the cell's lowest site's, for a gas that has come to equilibrium among the sites. The gas has to stay whole, with no new covalent bond, though it may bind to a metal's ion, and H₂O, NH₃, HF and H₂ to any cation. Nothing here includes pinholes, cracks, grain boundaries, pores wider than a cell or transport after a reaction, any of which can carry far more in a real film. The potential searched the windows, dropping any hop in which the gas reacts, and it alone shows that a path joins up. DFT converged those of its tops that could be the highest, and their rivals, and then relaxed to both sides of the highest. A ring is a loop of the film's bonds at that top. The gas is followed in straight lines from the top to the minima on both sides, and may cross the smallest ring well before or after the top, which counts only if that ring is still whole. A larger ring is also named if one was found around the gas at the top. A top's lowest vibration is taken for the one along the path, and is left out. The gas's vibrations are harmonic, with the film held. One whose force constant is negative or under 0.05 eV/Å² is listed as soft, and is raised to that wherever it's used. The film's strain energy is that of its atoms as they stand, with the gas taken away, minus the relaxed film's. Two of the film's atoms count as bonded up to 0.33 Å beyond their covalent radii's sum, but not a metal to a metal, Si or Ge, nor two cations that only share an edge. A bond is listed as broken or made only if their distance also changes by more than 0.5 Å.", "cells_with_a_value": 5, "doubts": ["Some of these results are doubtful; see the notes after them."], "median_barrier_to_permeation_eV": {"r²SCAN+rVV10": 5.97, "rev-vdW-DF2": 6.03, "PBE0-D3(BJ)": 5.91, "r²SCAN": 6.38}, "methods_with_dispersion_agree_on_that": {"on_the_sign": true, "spread_eV": 0.12, "as_a_percent_of_r²SCAN+rVV10's": 2}, "median_barrier_to_diffusion_eV": {"r²SCAN+rVV10": 3.55, "rev-vdW-DF2": 3.4, "PBE0-D3(BJ)": 3.76, "r²SCAN": 3.57}, "r²SCAN+rVV10's_medians_with_the_gas's_zero-point_energy_eV": {"permeation": 5.99, "diffusion": 3.55}, "rough_permeability": {"about": "By transition-state theory at each cell's highest top alone: (kT/h) × (q_top/q_gas) × exp(−E/kT) × L²/(3V) ÷ RT. E is the barrier to permeation with no zero-point energy, L the path's repeat and V the cell's volume. q_top is the partition function of the gas's vibrations there, less the lowest, and q_gas the free ideal gas's in a unit volume, both from the bottoms of their wells. Every method takes r²SCAN+rVV10's vibrations. For a dilute gas, the flux through a film is this times the difference in pressure, divided by the thickness. It leaves out other paths and tops, tunnelling, the film's own motion and any change in the film on heating. It's therefore uncertain by a power of ten at best, and by many where the barrier is high, the film is cold or the cells differ.", "median_log10_of_mol_per_m_s_Pa": {"25 °C": {"r²SCAN+rVV10": -116.0, "rev-vdW-DF2": -116.9, "PBE0-D3(BJ)": -115.0, "r²SCAN": -122.9}, "200 °C": {"r²SCAN+rVV10": -78.5, "rev-vdW-DF2": -79.1, "PBE0-D3(BJ)": -77.9, "r²SCAN": -82.9}, "400 °C": {"r²SCAN+rVV10": -59.6, "rev-vdW-DF2": -59.9, "PBE0-D3(BJ)": -59.1, "r²SCAN": -62.6}}, "r²SCAN+rVV10's_in_each_cell": {"25 °C": [-116.0, -126.7, -94.3, -120.9, -99.2], "200 °C": [-78.5, -85.3, -64.8, -81.6, -67.9], "400 °C": [-59.6, -64.3, -49.9, -61.7, -52.0]}}, "by_cell": {"cell 1": {"search": "The potential tried 72 windows and relaxed 149 hops among 67 sites, in 72,046 force calls. The path repeats after 10.6 Å. DFT was run at 4 of its 15 tops, and at 2 of rival paths.", "highest_top": {"energy_above_the_free_gas_eV": {"r²SCAN+rVV10": 5.97, "rev-vdW-DF2": 6.03, "PBE0-D3(BJ)": 5.91, "r²SCAN": 6.38}, "r²SCAN+rVV10": {"it_is": "a converged saddle", "zero-point_energy_above_the_free_gas's_eV": 0.03, "gas's_wavenumbers_per_cm": [180, 270], "nearest_contacts_Å": "Kr···O 2.45, Kr···Sn 2.59, Kr···Sn 2.63, Kr···O 2.65, Kr···O 2.65, Kr···O 2.70", "gas's_Bader_charge": 0.02, "from_its_centre_to_the_untouched_film's_nearest_atom_Å": 1.56, "film's_largest_move_Å": "O 1.13", "film's_strain_energy_eV": 2.5, "part_of_that_which_stays_once_the_film_is_relaxed_without_the_gas_eV": 0.04, "film's_bonds_changed": {"made": {"Sn–O": 2}}, "film's_atoms_within_4_Å_of_that_centre": "O 2.40 -0.39 0.26; Sn -2.43 -0.74 0.51; Sn 1.89 0.32 -1.80; O -2.28 1.29 0.42; O -1.10 -2.11 1.17; O 0.15 1.45 -2.27; O 0.36 -1.04 -2.60; O 0.15 -0.16 2.83; Sn 1.91 0.43 2.19; O -2.53 -0.48 -1.54; O 0.95 2.23 1.84; Sn -1.01 2.66 1.17; Sn -1.27 0.15 -3.07; O 2.81 1.84 -0.66; Sn 0.03 -2.27 2.79; O 2.16 -1.75 2.33; O -0.16 3.59 -0.46; O 2.30 -2.36 -1.54; Sn 2.81 -2.52 0.47; O -1.67 1.89 2.97; O -1.53 -3.18 -1.75; Sn 0.33 -3.04 -2.54"}}, "barrier_to_diffusion_eV": {"r²SCAN+rVV10": 3.55, "rev-vdW-DF2": 3.14, "PBE0-D3(BJ)": 3.76, "r²SCAN": 3.57}, "the_step_across_that_top_in_r²SCAN+rVV10": {"gas's_move_Å": 3.0, "film's_largest_move_Å": 1.4, "smallest_ring_found_that_the_gas_passes_through": "Sn₅O₅", "top_above_the_minima_on_its_two_sides,_at_the_relaxations'_settings_eV": [1.49, 0.29]}}, "cell 2": {"search": "The potential tried 70 windows and relaxed 197 hops among 76 sites, in 82,996 force calls. The path repeats after 10.7 Å. DFT was run at 5 of its 13 tops, and at 18 of rival paths.", "highest_top": {"energy_above_the_free_gas_eV": {"r²SCAN+rVV10": 6.61, "rev-vdW-DF2": 6.59, "PBE0-D3(BJ)": 6.44, "r²SCAN": 7.02}, "r²SCAN+rVV10": {"it_is": "the highest of a few structures that were relaxed across the path, as no saddle converged near the proposed one", "zero-point_energy_above_the_free_gas's_eV": 0.03, "gas's_wavenumbers_per_cm": [180, 230], "nearest_contacts_Å": "Kr···O 2.51, Kr···O 2.54, Kr···O 2.60, Kr···O 2.64, Kr···O 2.65, Kr···Sn 2.68", "gas's_Bader_charge": 0.03, "from_its_centre_to_the_untouched_film's_nearest_atom_Å": 1.55, "film's_largest_move_Å": "O 1.01", "film's_strain_energy_eV": 3.36, "film's_bonds_changed": {"broken": {"Sn–O": 2}}, "film's_atoms_within_4_Å_of_that_centre": "O 1.20 2.15 0.46; O 1.11 -2.29 -0.08; O 0.06 1.18 -2.31; O -2.26 -1.23 -0.56; O 0.17 0.25 2.64; Sn -1.55 -0.04 -2.18; Sn 2.55 -0.95 0.57; Sn -0.31 2.12 1.81; O -2.32 0.63 1.56; O -0.23 -1.69 -2.55; O -0.86 -2.46 1.74; Sn -1.19 -2.95 -0.22; Sn -1.54 -0.80 2.81; O 3.18 0.72 -0.72; O 2.71 0.20 2.20; Sn 2.30 2.61 -1.10; O -2.59 1.75 -2.00; Sn 1.64 -2.85 -1.93; O -1.28 3.53 0.89; O 3.29 -1.69 -1.23; Sn -3.82 -0.43 0.68"}}, "barrier_to_diffusion_eV": {"r²SCAN+rVV10": 3.55, "rev-vdW-DF2": 3.4, "PBE0-D3(BJ)": 3.44, "r²SCAN": 3.53}}, "cell 3": {"search": "The potential tried 71 windows and relaxed 86 hops among 46 sites, in 34,684 force calls. The path repeats after 11.1 Å. DFT was run at 4 of its 6 tops, and at 1 of rival paths.", "highest_top": {"energy_above_the_free_gas_eV": {"r²SCAN+rVV10": 4.69, "rev-vdW-DF2": 4.85, "PBE0-D3(BJ)": 4.48, "r²SCAN": 5.07}, "r²SCAN+rVV10": {"it_is": "a converged saddle", "zero-point_energy_above_the_free_gas's_eV": 0.03, "gas's_wavenumbers_per_cm": [200, 220], "nearest_contacts_Å": "Kr···O 2.59, Kr···O 2.60, Kr···Sn 2.71, Kr···O 2.72, Kr···O 2.73, Kr···O 2.78", "gas's_Bader_charge": 0.02, "from_its_centre_to_the_untouched_film's_nearest_atom_Å": 1.64, "film's_largest_move_Å": "O 0.97", "film's_strain_energy_eV": 2.1, "film's_bonds_changed": {"broken": {"Sn–O": 5}, "made": {"Sn–O": 3}}, "film's_atoms_within_4_Å_of_that_centre": "O 1.77 -1.67 -0.90; O -1.81 1.87 -0.13; Sn 0.14 1.19 2.43; O 1.23 -0.44 2.39; O 0.71 1.99 -1.73; O -0.83 0.01 -2.65; O -2.53 -1.28 -0.16; Sn 1.10 -0.33 -2.61; O -1.67 0.27 2.35; Sn 1.49 -2.11 1.32; Sn -2.93 0.39 0.75; Sn -1.32 1.91 -2.14; O -0.52 -2.72 1.67; O -0.64 3.01 2.07; Sn -2.11 -3.15 0.44; O 1.81 2.32 2.55; O 0.50 -2.24 -3.19; O -0.85 -3.72 -1.13"}}, "barrier_to_diffusion_eV": {"r²SCAN+rVV10": 3.13, "rev-vdW-DF2": 3.17, "PBE0-D3(BJ)": 2.88, "r²SCAN": 3.09}, "the_step_across_that_top_in_r²SCAN+rVV10": {"gas's_move_Å": 3.7, "film's_largest_move_Å": 0.8, "smallest_ring_found_that_the_gas_passes_through": "Sn₅O₅", "top_above_the_minima_on_its_two_sides,_at_the_relaxations'_settings_eV": [3.15, 0.18]}}, "cell 4": {"search": "The potential tried 70 windows and relaxed 246 hops among 74 sites, in 80,708 force calls. The path repeats after 10.8 Å. DFT was run at 2 of its 8 tops, and at 0 of rival paths.", "highest_top": {"energy_above_the_free_gas_eV": {"r²SCAN+rVV10": 6.27, "rev-vdW-DF2": 6.03, "PBE0-D3(BJ)": 6.26, "r²SCAN": 6.7}, "r²SCAN+rVV10": {"it_is": "a converged saddle", "zero-point_energy_above_the_free_gas's_eV": 0.02, "gas's_wavenumbers_per_cm": [180, 220], "nearest_contacts_Å": "Kr···O 2.48, Kr···O 2.67, Kr···O 2.75, Kr···O 2.77, Kr···Sn 2.83, Kr···O 2.84", "gas's_Bader_charge": 0.01, "from_its_centre_to_the_untouched_film's_nearest_atom_Å": 1.59, "film's_largest_move_Å": "Sn 1.30", "film's_strain_energy_eV": 3.93, "film's_bonds_changed": {"broken": {"Sn–O": 6}, "made": {"Sn–O": 5}}, "film's_atoms_within_4_Å_of_that_centre": "O -0.54 0.95 -2.22; O 2.52 0.16 -0.88; O -1.47 -1.16 2.02; O 0.65 1.47 2.25; Sn -2.29 0.23 -1.64; O -2.48 1.39 0.18; O 1.93 -0.75 1.99; Sn 2.41 1.09 1.12; O 0.39 -2.85 0.18; Sn 0.07 -0.41 2.94; O -2.34 -1.75 -0.92; Sn -1.54 -2.62 0.72; Sn 2.12 -1.63 -1.92; O 0.19 -2.11 -2.69; O 2.27 2.68 -0.19; Sn 1.88 -2.78 1.50; O -1.19 3.59 -0.72; O 2.90 -2.52 -0.28; Sn -0.49 2.91 -2.58; O -1.53 0.82 3.54; Sn -3.01 1.30 2.19"}}, "barrier_to_diffusion_eV": {"r²SCAN+rVV10": 3.94, "rev-vdW-DF2": 3.43, "PBE0-D3(BJ)": 4.17, "r²SCAN": 3.96}, "the_step_across_that_top_in_r²SCAN+rVV10": {"gas's_move_Å": 3.0, "film's_largest_move_Å": 1.6, "smallest_ring_found_that_the_gas_passes_through": "Sn₆O₆", "top_above_the_minima_on_its_two_sides,_at_the_relaxations'_settings_eV": [2.98, 0.62]}}, "cell 5": {"search": "The potential tried 76 windows and relaxed 103 hops among 58 sites, in 57,979 force calls. The path repeats after 11.0 Å. DFT was run at 3 of its 12 tops, and at 0 of rival paths.", "highest_top": {"energy_above_the_free_gas_eV": {"r²SCAN+rVV10": 4.99, "rev-vdW-DF2": 5.11, "PBE0-D3(BJ)": 4.96, "r²SCAN": 5.41}, "r²SCAN+rVV10": {"it_is": "a converged saddle", "zero-point_energy_above_the_free_gas's_eV": 0.02, "gas's_wavenumbers_per_cm": [120, 230], "nearest_contacts_Å": "Kr···O 2.47, Kr···O 2.71, Kr···Sn 2.72, Kr···O 2.78, Kr···O 2.97, Kr···O 3.05", "gas's_Bader_charge": 0.03, "from_its_centre_to_the_untouched_film's_nearest_atom_Å": 1.62, "film's_largest_move_Å": "Sn 1.98", "film's_strain_energy_eV": 3.63, "part_of_that_which_stays_once_the_film_is_relaxed_without_the_gas_eV": 1.06, "film's_bonds_changed": {"broken": {"Sn–O": 4}, "made": {"Sn–O": 4}}, "film's_atoms_within_4_Å_of_that_centre": "O -1.44 -0.16 2.01; O 1.46 2.03 -1.03; Sn 1.49 0.39 -2.24; O 0.75 -1.81 -1.97; O -1.44 -0.43 -2.56; O 2.79 -0.72 -1.02; O -3.11 -0.13 -0.13; O 1.08 2.01 2.24; Sn -0.14 0.77 3.21; Sn 2.16 -2.60 -0.65; O 1.10 -0.84 3.18; Sn -1.16 -2.42 -2.21; O -2.04 -2.86 -0.23; Sn -2.99 1.11 1.51; Sn -2.63 -1.83 1.51; O 0.58 -3.52 0.35; O 2.54 -2.40 1.51; O 0.27 1.34 -3.57; Sn 1.95 3.27 0.44; Sn 0.82 -2.86 2.48; O -2.72 2.81 0.56"}}, "barrier_to_diffusion_eV": {"r²SCAN+rVV10": 4.69, "rev-vdW-DF2": 4.62, "PBE0-D3(BJ)": 4.69, "r²SCAN": 4.71}, "the_step_across_that_top_in_r²SCAN+rVV10": {"gas's_move_Å": 5.7, "film's_largest_move_Å": 0.8, "smallest_ring_found_that_the_gas_passes_through": "Sn₅O₅", "top_above_the_minima_on_its_two_sides,_at_the_relaxations'_settings_eV": [3.35, 0.61]}}}, "notes_on_the_results": {"doubts": ["The search in cell 1 stopped at its limit, so a lower path is more likely to have been missed there.", "The relaxations from the two sides of cell 2's highest top ended in about the same place, so DFT hasn't shown what it joins.", "In cell 2, r²SCAN+rVV10 confirmed no saddle at 1 of the path's tops, and slid well aside and below the proposal there, so the value may be too low.", "The search in cell 2 stopped at its limit, so a lower path is more likely to have been missed there.", "The search in cell 4 stopped at its limit, so a lower path is more likely to have been missed there."]}, "run_times": ["r²SCAN+rVV10 relaxation and vibrations of the free gas, in VASP (1 atoms): 47 s on 16 vCPUs (AMD EPYC).", "single points in r²SCAN+rVV10, then rev-vdW-DF2, then r²SCAN, then PBE0-D3(BJ), in VASP, 16 runs (1 to 106 atoms): 177 to 10,228 s each on 16 vCPUs (AMD EPYC, Intel Xeon).", "r²SCAN+rVV10 relaxation of the film alone, in VASP, 14 runs (105 atoms): 371 to 4,238 s each on 16 vCPUs (AMD EPYC, Intel Xeon).", "the search for sites and paths with the learned potential PET-MAD-S 1.6, 5 runs (106 atoms): 3,737 to 9,812 s each on 16 vCPUs (Intel Xeon).", "r²SCAN+rVV10 relaxation of the gas at a site, in VASP, 11 runs (106 atoms): 422 to 1,289 s each on 16 vCPUs (AMD EPYC, Intel Xeon).", "r²SCAN+rVV10 search for the saddle at a top, in VASP, 39 runs (106 atoms): 879 to 23,324 s each on 16 vCPUs (AMD EPYC, Intel Xeon).", "r²SCAN+rVV10 relaxations from both sides of the highest top, in VASP, 5 runs (106 atoms): 3,114 to 6,042 s each on 16 vCPUs (AMD EPYC, Intel Xeon).", "single points in r²SCAN+rVV10, in VASP, 10 runs (105 atoms): 570 to 1,307 s each on 16 vCPUs (AMD EPYC, Intel Xeon).", "r²SCAN+rVV10 vibrations of the gas in the held film, in VASP, 10 runs (106 atoms): 1,187 to 1,916 s each on 16 vCPUs (AMD EPYC, Intel Xeon).", "r²SCAN+rVV10 second search for a saddle, with the electrons converged to 1e-7 eV, in VASP, 4 runs (106 atoms): 2,188 to 15,645 s each on 16 vCPUs (AMD EPYC, Intel Xeon)."]}